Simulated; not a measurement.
{"formula": "RbLaMnWO6", "space_group": "P2_1", "property": "orbital make-up of the electronic states", "method": {"name": "r²SCAN+U (U = 1.7 eV on Mn and 3 eV on W), with Löwdin's projections of the states", "program": "our DFT code", "known_error": "In our tests on eleven compounds of Cr to Ni, VASP's U, which acts on other orbitals than our DFT code's, gave the d states 1 to 9 points more of the valence edge, in one made the lowest empty state another band's, and moved the d states' centre up by up to 0.4 eV and the anion's p down by up to 0.6 in the five where those were compared, while another choice of orbitals often changes a share by 10 to 60% of itself."}, "notes": ["Our DFT code projects the states on free atoms' orbitals, made orthogonal by Löwdin's method, and our own script averages over energy, so counts and shares are approximate.", "A shell's centre is the mean energy of the middle 80% of its filled states, over all its element's atoms, and its marks are the means around their 10% and 90% points. Its count includes its share of the bonds, so a formally empty shell has one too.", "What a shell has below the lowest energy that is counted, as in the 2s bands of N, O and F, is left out, so its count can be short.", "Energies are from the valence-band top, and states are counted down to −12 eV, or −17 for Rb 4p. A shell may have gaps between its marks, so its centre is a mean and needn't be a level. Weight in a distant band can pull a mark far out, and the centre too.", "The U lowers the filled states of the shell that it acts on and raises the empty ones, so these figures depend on its size.", "The shares of the highest filled and the lowest empty state are means over any states that are degenerate with them. Those within 0.3 eV can differ, since a flatter band nearby can outweigh that state.", "The rest of the states lies in shells that aren't named, such as most elements' outer s, or in no orbital, as between the atoms. Most metals' empty p shells aren't projected on, so their neighbours' counts and shares take in part of that weight.", "The d shell of La is wide enough to take in part of the neighbours' states, so its weight in the filled states can be too high.", "The f shell of La is empty in the free atom, so its count is mixed in from other states, and its weight in the filled states depends much on the projection.", "r²SCAN puts the empty f levels of La too low, so their share of the lowest empty states can be too high.", "These states are calculated without spin–orbit coupling, which would split Rb 4p and W 5d.", "The remaining notes are on the crystal's structure and ground state.", "In our tests on oxides of divalent Mn or Ni, the gap in r²SCAN with a U was mostly too narrow, by up to 1.8 eV.", "r²SCAN+U can choose the wrong magnetic order, or give one to a crystal that really has none."], "caution": "The crystal's structure or ground state is in some doubt; see the notes after the results.", "values": {"filled_shells": {"Rb 4p": {"electrons_per_atom": 5.9, "centre_eV": -9.93, "lower_mark_eV": -10.1, "upper_mark_eV": -9.0}, "La 5d": {"electrons_per_atom": 1.1, "centre_eV": -3.62, "lower_mark_eV": -5.8, "upper_mark_eV": -1.7}, "La 4f": {"electrons_per_atom": 0.2, "centre_eV": -2.59, "lower_mark_eV": -4.9, "upper_mark_eV": -1.4}, "Mn 3d": {"electrons_per_atom": 5.2, "centre_eV": -2.22, "lower_mark_eV": -4.8, "upper_mark_eV": -0.2}, "W 5d": {"electrons_per_atom": 3.0, "centre_eV": -5.2, "lower_mark_eV": -6.1, "upper_mark_eV": -3.6}, "O 2p": {"electrons_per_atom": 5.0, "centre_eV": -3.28, "lower_mark_eV": -5.7, "upper_mark_eV": -1.4}}, "shares_within_0.3_eV_of_the_valence_band_top_percent": {"Mn 3d": 51, "O 2p": 41, "W 5d": 3, "the rest": 5}, "shares_within_0.3_eV_of_the_conduction_band_bottom_percent": {"W 5d": 57, "O 2p": 20, "Mn 3d": 7, "La 5d": 7, "La 4f": 4, "the rest": 6}, "shares_of_the_highest_filled_state_percent": {"Mn 3d": 47, "O 2p": 46, "W 5d": 2, "La 5d": 1, "the rest": 4}, "shares_of_the_lowest_empty_state_percent": {"W 5d": 58, "O 2p": 15, "La 5d": 8, "Mn 3d": 8, "La 4f": 4, "the rest": 6}}, "structure": {"cell": {"a": 5.712, "b": 5.689, "c": 8.211, "beta": 90.41}, "sites": [["Rb", "2a", 0.2427, 0, -0.0004], ["La", "2a", 0.2416, 0.0173, 0.4988], ["Mn", "2a", 0.2564, 0.5055, 0.7546], ["W", "2a", 0.2445, 0.5031, 0.2526], ["O", "2a", -0.0054, 0.2308, 0.7428], ["O", "2a", 0.0268, 0.2515, 0.2555], ["O", "2a", 0.1869, 0.4928, 0.497], ["O", "2a", 0.2784, 0.5024, 0.03], ["O", "2a", 0.4762, 0.7448, 0.3039], ["O", "2a", 0.5064, 0.7761, 0.6959]], "relaxed_in": "r²SCAN+U (U = 1.7 eV on Mn and 3 eV on W)", "starting_structure": "a calculated one from the Materials Project"}, "ground_state": {"method": "r²SCAN+U", "program": "our DFT code", "energy_above_hull_meV_per_atom": 0, "magnetic_order": "antiferromagnetic"}, "notes_on_the_results": {"notes": ["The highest energy at which Rb 4p holds most of the states is −9.68 eV, and the next band begins 3.05 eV above that.", "The remaining notes are on the crystal's structure and ground state.", "In rougher runs, whose k-points may differ, another magnetic order lies only 1.5 meV per Mn above the one that is given, and has a gap in r²SCAN+U that is about 0.3 eV narrower."]}, "run_times": {"this_property": ["Our DFT code, r²SCAN+U single point with density of states (40 atoms, 45 k-points, 360-point k-mesh for the density of states, spin-polarised): 21 min on 16 vCPUs (Intel Xeon)."]}}